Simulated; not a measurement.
{"material": "amorphous Hf₂P₂O₉ on GaSb", "family": "amorphous insulators on silicon, germanium and other cubic channels", "design": {"channel": "GaSb", "host": "Hf", "guest": "P", "share": 0.5, "nitrogen": 0}, "what": "one periodic stack of amorphous Hf₂P₂O₉ and GaSb(001), with two interfaces", "formula": "Ga48Hf24O120P24Sb40", "method": "A stack is periodic, with two abrupt interfaces on GaSb(001), and has no native oxide, interlayer, hydrogen or fixed charge. Both of the channel's faces end in Ga. The insulator has just enough extra anions to take the electrons of the faces' cut bonds. The insulator was melted and quenched between the faces by the learned potential PET-MAD, with every mass set to 25 u, under restraints that keep the channel whole, its back bonds free of anions, the anions apart and the film unpolarised. Then r²SCAN relaxed it for up to about eight steps at one k-point, with the channel's inner planes held, and lined up the two sides by the potentials at their atoms. The insulator's edges are medians over 6 cells of the glass alone, which PET-MAD quenched and r²SCAN relaxed. They are from PBE0 with 1/ε∞ of exact exchange, in one snapshot of PET-MAD's zero-point and 300 K vibrations. The channel's edges are HSE06's at r²SCAN's lattice, with the valence edge raised as spin–orbit coupling raises r²SCAN's. The code is our DFT code, but for the channel's lattice and spin–orbit shift and the glass's ε∞, which are VASP's.", "check_against_measurements": {"summary": "This method failed its check, against internal photoemission from one group on 12 channels and photoemission from seven groups on silicon. Between channels, a change in the insulator's conduction edge over the channel's valence edge was 0.68 eV off (root mean square), where 0.5 was allowed and predicting no change gives 0.70. A change of insulator was 0.69 eV off for electrons, against 0.64, and 0.87 for holes, against 0.92. Without silica, both were about twice as far off as predicting no change. Against internal photoemission, the conduction edges of insulators other than silica lay 0.5 eV too low on silicon, on average, and 0.5 eV too high on germanium. Barriers for holes were 0.7 eV too high on average, and Al₂O₃'s and HfO₂'s on silicon 0.9 to 2.3 eV too high. Nine of the alloy channels weren't compared, SiGe among them. The channel's gap, which the barrier for electrons subtracts, is unchecked, as are the density, the permittivity and the bonds.", "properties": {}}, "caveats": ["The potential feels no long-range field, and it sets where the ions near the interface end up, and so the interface's dipole. Melting eight pairs again in r²SCAN moved their mean barriers by up to 0.7 eV, and the standard errors leave that out.", "A stack has a gap if r²SCAN gives it over 0.3 eV at its one k-point. The others are averaged in, and the mean is unsound if they are the majority.", "By our own rule, a cell is partly crystallised if its cations' strongest Bragg peak is over half a perfect crystal's. Glassy ones have 0.15 to 0.4 of it, and some lie between.", "The hybrid's gaps of these glasses can miss those of real films by about 2 eV either way. Silica's is 9.9 eV against a measured 8.9 (Afanas'ev and Stesmans, 2000)."], "this_stack": {"electron_barrier_ev": 2.974, "hole_barrier_ev": 4.83, "r2scan_gap_at_one_k_point_ev": 1.039}, "mean_of_all_stacks": {"electron_barrier_ev": 3.108, "hole_barrier_ev": 4.695, "percent_with_a_gap": 80.0}, "partly_crystallised": false, "strongest_bragg_peak_of_the_cations": 0.237, "mean_atom_of_the_channel_faces": {"bonds_to_insulator_anions": 2.062, "bonds_to_insulator_cations": 0.188, "bonds_along_the_face": 0.0, "share_with_under_four_bonds": 0.062}, "largest_force_left_ev_angstrom": 0.094, "quench_ps": 13.8, "structure_from_learned_potential": {"lattice_angstrom": [[12.272, 0.0, 0.0], [0.0, 12.272, 0.0], [0.0, 0.0, 34.211]], "sites_fractional": [["Ga", 0.016, 0.0319, 0.454], ["Ga", 0.2294, 0.2132, 0.451], ["Ga", 0.0278, 0.5146, 0.4548], ["Ga", 0.2116, 0.715, 0.4529], ["Ga", 0.5064, 0.0366, 0.4418], ["Ga", 0.7099, 0.2294, 0.4427], ["Ga", 0.4836, 0.5058, 0.4491], ["Ga", 0.7408, 0.7411, 0.44], ["Sb", 0.128, 0.3716, 0.4079], ["Sb", 0.3653, 0.1302, 0.3978], ["Sb", 0.1171, 0.875, 0.4098], ["Sb", 0.3612, 0.627, 0.4042], ["Sb", 0.6138, 0.3833, 0.4029], ["Sb", 0.8692, 0.1242, 0.4058], ["Sb", 0.6181, 0.8813, 0.4033], ["Sb", 0.8816, 0.6165, 0.4043], ["Ga", 0.9993, 0.2522, 0.3616], ["Ga", 0.2427, 0.991, 0.3597], ["Ga", 0.9997, 0.752, 0.3606], ["Ga", 0.2449, 0.4946, 0.3599], ["Ga", 0.4991, 0.2529, 0.3574], ["Ga", 0.7513, 0.9996, 0.3588], ["Ga", 0.4941, 0.7472, 0.3597], ["Ga", 0.7495, 0.4991, 0.3589], ["Sb", 0.125, 0.125, 0.3139], ["Sb", 0.375, 0.375, 0.3139], ["Sb", 0.125, 0.625, 0.3139], ["Sb", 0.375, 0.875, 0.3139], ["Sb", 0.625, 0.125, 0.3139], ["Sb", 0.875, 0.375, 0.3139], ["Sb", 0.625, 0.625, 0.3139], ["Sb", 0.875, 0.875, 0.3139], ["Ga", 0.0, 0.0, 0.269], ["Ga", 0.25, 0.25, 0.269], ["Ga", 0.0, 0.5, 0.269], ["Ga", 0.25, 0.75, 0.269], ["Ga", 0.5, 0.0, 0.269], ["Ga", 0.75, 0.25, 0.269], ["Ga", 0.5, 0.5, 0.269], ["Ga", 0.75, 0.75, 0.269], ["Sb", 0.125, 0.375, 0.2242], ["Sb", 0.375, 0.125, 0.2242], ["Sb", 0.125, 0.875, 0.2242], ["Sb", 0.375, 0.625, 0.2242], ["Sb", 0.625, 0.375, 0.2242], ["Sb", 0.875, 0.125, 0.2242], ["Sb", 0.625, 0.875, 0.2242], ["Sb", 0.875, 0.625, 0.2242], ["Ga", 0.0, 0.25, 0.1794], ["Ga", 0.25, 0.0, 0.1794], ["Ga", 0.0, 0.75, 0.1794], ["Ga", 0.25, 0.5, 0.1794], ["Ga", 0.5, 0.25, 0.1794], ["Ga", 0.75, 0.0, 0.1794], ["Ga", 0.5, 0.75, 0.1794], ["Ga", 0.75, 0.5, 0.1794], ["Sb", 0.125, 0.125, 0.1345], ["Sb", 0.375, 0.375, 0.1345], ["Sb", 0.125, 0.625, 0.1345], ["Sb", 0.375, 0.875, 0.1345], ["Sb", 0.625, 0.125, 0.1345], ["Sb", 0.875, 0.375, 0.1345], ["Sb", 0.625, 0.625, 0.1345], ["Sb", 0.875, 0.875, 0.1345], ["Ga", 0.0067, 0.9974, 0.0886], ["Ga", 0.2607, 0.2381, 0.0893], ["Ga", 0.001, 0.497, 0.0905], ["Ga", 0.254, 0.7442, 0.0883], ["Ga", 0.5054, 0.9982, 0.0879], ["Ga", 0.7462, 0.2542, 0.0924], ["Ga", 0.4977, 0.5031, 0.0881], ["Ga", 0.7578, 0.7417, 0.0893], ["Sb", 0.1223, 0.3568, 0.0509], ["Sb", 0.3833, 0.1147, 0.0369], ["Sb", 0.1338, 0.8707, 0.0417], ["Sb", 0.3815, 0.6276, 0.0416], ["Sb", 0.6453, 0.3855, 0.043], ["Sb", 0.8768, 0.1355, 0.0514], ["Sb", 0.6351, 0.8705, 0.0448], ["Sb", 0.872, 0.6088, 0.0449], ["Ga", 0.9791, 0.2652, 0.9998], ["Ga", 0.2987, 0.9388, 0.9943], ["Ga", 0.0144, 0.7207, 0.004], ["Ga", 0.2275, 0.5016, 0.0102], ["Ga", 0.5236, 0.2545, 0.0015], ["Ga", 0.7739, 1.0, 0.0057], ["Ga", 0.5157, 0.7676, 0.9908], ["Ga", 0.7992, 0.4479, 0.9868], ["O", 0.6657, 0.9663, 0.7865], ["O", 0.621, 0.8642, 0.6712], ["O", 0.0962, 0.611, 0.7238], ["Hf", 0.8227, 0.3936, 0.5202], ["O", 0.7753, 0.0543, 0.5175], ["O", 0.2942, 0.9057, 0.8819], ["O", 0.5436, 0.621, 0.969], ["O", 0.232, 0.0616, 0.6092], ["O", 0.7368, 0.3485, 0.9475], ["Hf", 0.3748, 0.3319, 0.5282], ["O", 0.4761, 0.334, 0.6357], ["P", 0.2012, 0.1578, 0.854], ["O", 0.527, 0.3032, 0.7622], ["O", 0.929, 0.5756, 0.8135], ["O", 0.9004, 0.9242, 0.6417], ["Hf", 0.1901, 0.9089, 0.7058], ["O", 0.6293, 0.0938, 0.8459], ["O", 0.3407, 0.1352, 0.7616], ["O", 0.2647, 0.344, 0.8069], ["O", 0.7731, 0.67, 0.6062], ["O", 0.7676, 0.0968, 0.9603], ["P", 0.8783, 0.0057, 0.535], ["O", 0.7281, 0.3021, 0.8009], ["O", 0.0261, 0.8941, 0.6999], ["O", 0.5297, 0.7507, 0.619], ["O", 0.7157, 0.3209, 0.6431], ["Hf", 0.4863, 0.1571, 0.7294], ["O", 0.5268, 0.2634, 0.5444], ["O", 0.1079, 0.6002, 0.9917], ["P", 0.6496, 0.8002, 0.9132], ["O", 0.5394, 0.2877, 0.9483], ["P", 0.4493, 0.9631, 0.5252], ["O", 0.4506, 0.3297, 0.8405], ["Hf", 0.5197, 0.6035, 0.592], ["O", 0.3768, 0.6509, 0.5533], ["P", 0.1874, 0.5361, 0.737], ["O", 0.9293, 0.3058, 0.5556], ["O", 0.2283, 0.4253, 0.6257], ["O", 0.2618, 0.879, 0.657], ["O", 0.632, 0.8191, 0.9567], ["O", 0.6494, 0.7678, 0.7444], ["O", 0.9642, 0.7495, 0.9553], ["O", 0.852, 0.5189, 0.6717], ["O", 0.2565, 0.775, 0.7307], ["O", 0.9069, 0.9653, 0.9743], ["P", 0.5816, 0.8615, 0.6291], ["O", 0.7313, 0.7204, 0.4935], ["P", 0.3299, 0.347, 0.8435], ["O", 0.9794, 0.7316, 0.5918], ["O", 0.5613, 0.0081, 0.5346], ["O", 0.2114, 0.0725, 0.6953], ["O", 0.5909, 0.4739, 0.9212], ["O", 0.1999, 0.5791, 0.9127], ["O", 0.5711, 0.6219, 0.4695], ["O", 0.5344, 0.7187, 0.826], ["P", 0.8566, 0.6004, 0.7779], ["O", 0.2877, 0.2441, 0.8702], ["O", 0.1149, 0.621, 0.4725], ["Hf", 0.0488, 0.361, 0.5891], ["O", 0.5524, 0.8404, 0.8901], ["O", 0.208, 0.2266, 0.6471], ["O", 0.1078, 0.2186, 0.8369], ["O", 0.8567, 0.8892, 0.55], ["Hf", 0.8125, 0.348, 0.7547], ["Hf", 0.9363, 0.8543, 0.9147], ["O", 0.1743, 0.2675, 0.7169], ["O", 0.6703, 0.4235, 0.7321], ["O", 0.3915, 0.5634, 0.6304], ["O", 0.1161, 0.1308, 0.4638], ["O", 0.1763, 0.0826, 0.8888], ["P", 0.2453, 0.0718, 0.7771], ["Hf", 0.6616, 0.9132, 0.7263], ["O", 0.6145, 0.1972, 0.692], ["O", 0.9598, 0.2998, 0.6289], ["O", 0.5286, 0.0075, 0.7235], ["Hf", 0.2791, 0.5213, 0.5835], ["O", 0.2616, 0.0791, 0.8246], ["O", 0.1356, 0.1247, 0.7706], ["O", 0.9696, 0.9991, 0.5051], ["O", 0.9051, 0.0269, 0.9068], ["Hf", 0.0211, 0.6162, 0.8576], ["Hf", 0.3674, 0.4292, 0.6618], ["O", 0.1795, 0.5923, 0.8416], ["O", 0.4232, 0.974, 0.482], ["O", 0.966, 0.1662, 0.9571], ["O", 0.645, 0.6663, 0.9065], ["P", 0.3226, 0.7173, 0.7623], ["O", 0.7406, 0.2719, 0.4948], ["O", 0.7802, 0.1346, 0.6508], ["Hf", 0.1141, 0.2899, 0.7745], ["P", 0.5824, 0.0236, 0.812], ["O", 0.4261, 0.4311, 0.4879], ["O", 0.6367, 0.3044, 0.8836], ["O", 0.8255, 0.9373, 0.7112], ["O", 0.3131, 0.227, 0.4933], ["O", 0.8028, 0.2559, 0.7076], ["O", 0.1341, 0.4493, 0.7621], ["O", 0.4877, 0.9503, 0.8245], ["O", 0.8951, 0.6963, 0.7537], ["Hf", 0.7835, 0.5179, 0.6198], ["O", 0.1298, 0.2203, 0.5815], ["O", 0.4746, 0.4346, 0.709], ["O", 0.3925, 0.8374, 0.9781], ["P", 0.6314, 0.5834, 0.9409], ["O", 0.9453, 0.4528, 0.4923], ["Hf", 0.8354, 0.817, 0.6012], ["O", 0.8778, 0.5034, 0.7489], ["O", 0.1984, 0.4139, 0.9655], ["O", 0.7641, 0.8345, 0.9022], ["P", 0.3404, 0.7632, 0.5385], ["P", 0.5503, 0.4175, 0.7435], ["O", 0.945, 0.4049, 0.9768], ["O", 0.7214, 0.5148, 0.4998], ["O", 0.2594, 0.4931, 0.7052], ["O", 0.4596, 0.4554, 0.57], ["Hf", 0.9448, 0.6199, 0.6992], ["O", 0.5368, 0.1256, 0.7886], ["P", 0.2107, 0.9615, 0.9076], ["P", 0.6306, 0.3464, 0.925], ["O", 0.7394, 0.6017, 0.7917], ["Hf", 0.5831, 0.6585, 0.7779], ["O", 0.7433, 0.5676, 0.9588], ["Hf", 0.3295, 0.9334, 0.6087], ["P", 0.2381, 0.1927, 0.69], ["P", 0.6571, 0.6205, 0.5026], ["O", 0.3646, 0.0056, 0.5528], ["O", 0.7018, 0.2103, 0.5767], ["O", 0.6181, 0.5078, 0.6217], ["O", 0.8793, 0.7606, 0.6791], ["O", 0.9648, 0.5217, 0.5951], ["O", 0.9732, 0.7596, 0.8704], ["Hf", 0.5845, 0.3478, 0.595], ["O", 0.4373, 0.6942, 0.7489], ["O", 0.1437, 0.6139, 0.5857], ["O", 0.2404, 0.9557, 0.7635], ["Hf", 0.5971, 0.2516, 0.8257], ["O", 0.2536, 0.0007, 0.947], ["O", 0.278, 0.8149, 0.5726], ["O", 0.3616, 0.2158, 0.6924], ["Hf", 0.0753, 0.4981, 0.9479], ["O", 0.3562, 0.6565, 0.8733], ["O", 0.2794, 0.7632, 0.5007], ["O", 0.1025, 0.9044, 0.9114], ["O", 0.3226, 0.7726, 0.8023], ["O", 0.7494, 0.4217, 0.5728], ["Hf", 0.8495, 0.2037, 0.601], ["O", 0.68, 0.8835, 0.6029], ["O", 0.0454, 0.6288, 0.6503], ["O", 0.4514, 0.8314, 0.5334], ["Hf", 0.6405, 0.1543, 0.5251], ["P", 0.8872, 0.0713, 0.9478], ["O", 0.6086, 0.6356, 0.5431], ["O", 0.4884, 0.9457, 0.6229], ["P", 0.0333, 0.6275, 0.606], ["O", 0.5291, 0.5008, 0.7761], ["O", 0.2346, 0.4131, 0.5461], ["O", 0.9899, 0.5147, 0.8984], ["O", 0.3101, 0.4517, 0.8696], ["P", 0.2631, 0.5768, 0.8746], ["O", 0.9595, 0.2978, 0.7718], ["P", 0.7245, 0.2275, 0.6737], ["O", 0.2608, 0.6036, 0.7674], ["O", 0.9088, 0.0752, 0.5717], ["P", 0.2326, 0.1846, 0.6025], ["Hf", 0.4241, 0.81, 0.8499], ["O", 0.3335, 0.23, 0.585], ["P", 0.9079, 0.883, 0.684], ["O", 0.602, 0.1352, 0.4651]]}, "structure_after_r2scan": {"lattice_angstrom": [[12.272, 0.0, 0.0], [0.0, 12.272, 0.0], [0.0, 0.0, 34.211]], "sites_fractional": [["Ga", 0.0154, 0.0392, 0.4539], ["Ga", 0.2299, 0.2208, 0.4486], ["Ga", 0.0145, 0.5214, 0.4431], ["Ga", 0.2047, 0.7115, 0.4535], ["Ga", 0.5062, 0.0379, 0.4408], ["Ga", 0.7107, 0.227, 0.443], ["Ga", 0.4955, 0.5107, 0.4485], ["Ga", 0.7314, 0.7313, 0.4401], ["Sb", 0.1291, 0.3744, 0.4056], ["Sb", 0.3661, 0.133, 0.3972], ["Sb", 0.117, 0.8775, 0.4116], ["Sb", 0.364, 0.6306, 0.4062], ["Sb", 0.6164, 0.3817, 0.403], ["Sb", 0.8696, 0.1264, 0.4055], ["Sb", 0.6175, 0.8811, 0.4046], ["Sb", 0.876, 0.6291, 0.3982], ["Ga", 0.0006, 0.2534, 0.3606], ["Ga", 0.2433, 0.9911, 0.36], ["Ga", 0.0048, 0.7603, 0.359], ["Ga", 0.2498, 0.4975, 0.3597], ["Ga", 0.4998, 0.2537, 0.3568], ["Ga", 0.7516, 0.9987, 0.3592], ["Ga", 0.4946, 0.749, 0.3598], ["Ga", 0.7491, 0.4986, 0.3578], ["Sb", 0.125, 0.125, 0.3139], ["Sb", 0.375, 0.375, 0.3139], ["Sb", 0.125, 0.625, 0.3139], ["Sb", 0.375, 0.875, 0.3139], ["Sb", 0.625, 0.125, 0.3139], ["Sb", 0.875, 0.375, 0.3139], ["Sb", 0.625, 0.625, 0.3139], ["Sb", 0.875, 0.875, 0.3139], ["Ga", 0.0, 0.0, 0.269], ["Ga", 0.25, 0.25, 0.269], ["Ga", 0.0, 0.5, 0.269], ["Ga", 0.25, 0.75, 0.269], ["Ga", 0.5, 0.0, 0.269], ["Ga", 0.75, 0.25, 0.269], ["Ga", 0.5, 0.5, 0.269], ["Ga", 0.75, 0.75, 0.269], ["Sb", 0.125, 0.375, 0.2242], ["Sb", 0.375, 0.125, 0.2242], ["Sb", 0.125, 0.875, 0.2242], ["Sb", 0.375, 0.625, 0.2242], ["Sb", 0.625, 0.375, 0.2242], ["Sb", 0.875, 0.125, 0.2242], ["Sb", 0.625, 0.875, 0.2242], ["Sb", 0.875, 0.625, 0.2242], ["Ga", 0.0, 0.25, 0.1794], ["Ga", 0.25, 0.0, 0.1794], ["Ga", 0.0, 0.75, 0.1794], ["Ga", 0.25, 0.5, 0.1794], ["Ga", 0.5, 0.25, 0.1794], ["Ga", 0.75, 0.0, 0.1794], ["Ga", 0.5, 0.75, 0.1794], ["Ga", 0.75, 0.5, 0.1794], ["Sb", 0.125, 0.125, 0.1345], ["Sb", 0.375, 0.375, 0.1345], ["Sb", 0.125, 0.625, 0.1345], ["Sb", 0.375, 0.875, 0.1345], ["Sb", 0.625, 0.125, 0.1345], ["Sb", 0.875, 0.375, 0.1345], ["Sb", 0.625, 0.625, 0.1345], ["Sb", 0.875, 0.875, 0.1345], ["Ga", 0.0076, 0.9976, 0.0889], ["Ga", 0.2588, 0.2395, 0.0889], ["Ga", 0.0014, 0.4963, 0.0904], ["Ga", 0.2519, 0.7464, 0.0883], ["Ga", 0.5057, 0.999, 0.0882], ["Ga", 0.7457, 0.2541, 0.0927], ["Ga", 0.4956, 0.5047, 0.0882], ["Ga", 0.7552, 0.744, 0.0896], ["Sb", 0.1223, 0.3581, 0.0481], ["Sb", 0.3829, 0.1153, 0.0369], ["Sb", 0.1341, 0.8739, 0.041], ["Sb", 0.3769, 0.6275, 0.0406], ["Sb", 0.6426, 0.3861, 0.0436], ["Sb", 0.8775, 0.1366, 0.0511], ["Sb", 0.6325, 0.8703, 0.0444], ["Sb", 0.873, 0.6123, 0.0449], ["Ga", 0.974, 0.2679, 0.9988], ["Ga", 0.3003, 0.9446, 0.9948], ["Ga", 0.0142, 0.7264, 0.0041], ["Ga", 0.2217, 0.5055, 0.0061], ["Ga", 0.5216, 0.2554, 0.0021], ["Ga", 0.77, 0.0027, 0.0064], ["Ga", 0.5054, 0.7648, 0.993], ["Ga", 0.7938, 0.4572, 0.99], ["O", 0.6649, 0.9773, 0.7863], ["O", 0.6237, 0.8865, 0.6707], ["O", 0.1026, 0.6171, 0.722], ["Hf", 0.8336, 0.3939, 0.5126], ["O", 0.7664, 0.0506, 0.5201], ["O", 0.2913, 0.9147, 0.882], ["O", 0.5329, 0.6198, 0.9675], ["O", 0.2382, 0.0744, 0.6116], ["O", 0.7351, 0.3537, 0.9496], ["Hf", 0.3757, 0.3452, 0.5275], ["O", 0.4905, 0.3422, 0.6366], ["P", 0.207, 0.1698, 0.8555], ["O", 0.5353, 0.3191, 0.7666], ["O", 0.9405, 0.6057, 0.8114], ["O", 0.9079, 0.944, 0.6415], ["Hf", 0.1974, 0.9252, 0.7066], ["O", 0.6344, 0.1018, 0.8464], ["O", 0.3447, 0.1548, 0.7622], ["O", 0.2719, 0.3564, 0.809], ["O", 0.8026, 0.6636, 0.603], ["O", 0.7599, 0.0984, 0.9605], ["P", 0.8785, 0.025, 0.537], ["O", 0.7349, 0.3117, 0.8037], ["O", 0.033, 0.9062, 0.6997], ["O", 0.5509, 0.7474, 0.6229], ["O", 0.7259, 0.3359, 0.6455], ["Hf", 0.4919, 0.1764, 0.7314], ["O", 0.5254, 0.2749, 0.5412], ["O", 0.1034, 0.6053, 0.9901], ["P", 0.6459, 0.8014, 0.915], ["O", 0.5375, 0.2911, 0.9488], ["P", 0.439, 0.9707, 0.5233], ["O", 0.4557, 0.343, 0.8433], ["Hf", 0.5351, 0.6097, 0.5913], ["O", 0.3835, 0.6621, 0.5574], ["P", 0.1953, 0.5471, 0.7375], ["O", 0.9783, 0.3504, 0.5342], ["O", 0.2518, 0.4364, 0.6308], ["O", 0.2707, 0.8944, 0.6584], ["O", 0.6265, 0.8162, 0.9583], ["O", 0.649, 0.7839, 0.7421], ["O", 0.9612, 0.7546, 0.9553], ["O", 0.8625, 0.5276, 0.6689], ["O", 0.2595, 0.7902, 0.7313], ["O", 0.9026, 0.9695, 0.9731], ["P", 0.592, 0.8645, 0.6285], ["O", 0.7529, 0.7247, 0.4949], ["P", 0.335, 0.3598, 0.8463], ["O", 0.0033, 0.7506, 0.5913], ["O", 0.5521, 0.0123, 0.5328], ["O", 0.2243, 0.0885, 0.6965], ["O", 0.5896, 0.4752, 0.9204], ["O", 0.1804, 0.5969, 0.9072], ["O", 0.6114, 0.6146, 0.4665], ["O", 0.5352, 0.7355, 0.8255], ["P", 0.8651, 0.6216, 0.7763], ["O", 0.2925, 0.2562, 0.8723], ["O", 0.104, 0.6151, 0.4686], ["Hf", 0.0685, 0.3804, 0.5767], ["O", 0.5504, 0.8461, 0.8915], ["O", 0.2093, 0.24, 0.6485], ["O", 0.1141, 0.2309, 0.8381], ["O", 0.8765, 0.9136, 0.5576], ["Hf", 0.8226, 0.3638, 0.7593], ["Hf", 0.9331, 0.8612, 0.9156], ["O", 0.1748, 0.281, 0.7181], ["O", 0.6816, 0.4402, 0.7377], ["O", 0.4164, 0.5694, 0.6331], ["O", 0.1249, 0.1288, 0.4618], ["O", 0.18, 0.0933, 0.8893], ["P", 0.2523, 0.0872, 0.7782], ["Hf", 0.6653, 0.9293, 0.7259], ["O", 0.6263, 0.2183, 0.6965], ["O", 0.9498, 0.3418, 0.6157], ["O", 0.5329, 0.0287, 0.7229], ["Hf", 0.2973, 0.5283, 0.5883], ["O", 0.2697, 0.0945, 0.8255], ["O", 0.1411, 0.1367, 0.7718], ["O", 0.9649, 0.0202, 0.5054], ["O", 0.8956, 0.0318, 0.906], ["Hf", 0.0282, 0.6264, 0.8594], ["Hf", 0.3854, 0.4375, 0.6654], ["O", 0.184, 0.598, 0.8372], ["O", 0.4121, 0.985, 0.4804], ["O", 0.9564, 0.1717, 0.9555], ["O", 0.6386, 0.6689, 0.9064], ["P", 0.3255, 0.7327, 0.7631], ["O", 0.742, 0.2685, 0.4958], ["O", 0.7905, 0.1537, 0.6545], ["Hf", 0.1229, 0.3032, 0.7771], ["P", 0.5836, 0.0345, 0.8128], ["O", 0.4318, 0.4497, 0.4897], ["O", 0.6409, 0.3064, 0.8854], ["O", 0.8311, 0.9431, 0.7111], ["O", 0.3095, 0.2486, 0.4916], ["O", 0.8157, 0.277, 0.7106], ["O", 0.143, 0.4611, 0.7631], ["O", 0.4883, 0.9629, 0.8254], ["O", 0.8992, 0.7131, 0.7489], ["Hf", 0.8185, 0.5059, 0.6144], ["O", 0.1288, 0.2283, 0.5838], ["O", 0.4916, 0.4463, 0.712], ["O", 0.391, 0.8438, 0.976], ["P", 0.6248, 0.5856, 0.941], ["O", 0.9028, 0.4494, 0.4672], ["Hf", 0.8519, 0.8184, 0.6037], ["O", 0.885, 0.5193, 0.7494], ["O", 0.1875, 0.4238, 0.9596], ["O", 0.7603, 0.8354, 0.9037], ["P", 0.3357, 0.7672, 0.5401], ["P", 0.5614, 0.4326, 0.7481], ["O", 0.9385, 0.4092, 0.9769], ["O", 0.7341, 0.5273, 0.5178], ["O", 0.2728, 0.5035, 0.7075], ["O", 0.4588, 0.4643, 0.5704], ["Hf", 0.9518, 0.6299, 0.6968], ["O", 0.5396, 0.1381, 0.7898], ["P", 0.2096, 0.9705, 0.9087], ["P", 0.6305, 0.3497, 0.9267], ["O", 0.748, 0.6255, 0.7903], ["Hf", 0.5877, 0.6768, 0.7783], ["O", 0.7357, 0.5727, 0.9597], ["Hf", 0.3321, 0.9439, 0.6081], ["P", 0.2427, 0.2105, 0.6913], ["P", 0.675, 0.6313, 0.5062], ["O", 0.3563, 0.0146, 0.5516], ["O", 0.6798, 0.2012, 0.5815], ["O", 0.6471, 0.5062, 0.6077], ["O", 0.8895, 0.7738, 0.6733], ["O", 0.9874, 0.5406, 0.5896], ["O", 0.9778, 0.7689, 0.8716], ["Hf", 0.5882, 0.3493, 0.593], ["O", 0.4405, 0.7101, 0.7496], ["O", 0.1673, 0.6298, 0.5885], ["O", 0.2522, 0.9715, 0.7641], ["Hf", 0.6034, 0.2621, 0.8285], ["O", 0.2547, 0.0087, 0.9475], ["O", 0.2766, 0.8243, 0.5739], ["O", 0.3654, 0.2421, 0.6937], ["Hf", 0.0588, 0.5037, 0.9473], ["O", 0.3524, 0.6688, 0.8737], ["O", 0.2684, 0.7521, 0.5042], ["O", 0.0998, 0.9173, 0.9121], ["O", 0.3237, 0.7876, 0.803], ["O", 0.7819, 0.3785, 0.573], ["Hf", 0.8346, 0.2309, 0.6024], ["O", 0.6933, 0.8813, 0.6034], ["O", 0.0543, 0.6386, 0.6493], ["O", 0.4411, 0.8396, 0.5306], ["Hf", 0.6363, 0.1552, 0.5257], ["P", 0.8788, 0.0755, 0.9471], ["O", 0.6005, 0.6632, 0.5397], ["O", 0.4943, 0.9391, 0.6171], ["P", 0.0526, 0.6438, 0.6048], ["O", 0.5357, 0.5184, 0.7792], ["O", 0.2294, 0.4241, 0.5511], ["O", 0.9778, 0.5227, 0.8967], ["O", 0.3112, 0.4645, 0.8717], ["P", 0.259, 0.589, 0.8728], ["O", 0.9688, 0.3148, 0.7759], ["P", 0.7355, 0.2464, 0.6777], ["O", 0.2643, 0.6194, 0.7673], ["O", 0.9024, 0.1158, 0.5679], ["P", 0.2338, 0.197, 0.6042], ["Hf", 0.4238, 0.822, 0.8518], ["O", 0.3333, 0.2436, 0.5859], ["P", 0.9155, 0.8971, 0.6827], ["O", 0.6003, 0.1366, 0.4652]]}, "definitions": "The barrier for holes is the channel's valence edge less the insulator's, and that for electrons is the insulator's conduction edge less the channel's. By our own rule, the glass's valence edge passes over one filled level for every 20 anions, which in oxides usually puts it 0.2 to 0.7 eV under the highest, and with nitrogen can put it further. Its conduction edge passes over up to as many empty levels that are spread over fewer than ten atoms.", "run_times": ["r²SCAN and HSE06 on the channel's crystal in our DFT code (8 atoms): 64 s on 16 vCPUs (AMD EPYC).", "melt, quench and vibrations of the glass with PET-MAD, 6 runs (104 atoms): 1,494 to 1,848 s each on 4 vCPUs (AMD EPYC).", "r²SCAN relaxation of the glass in our DFT code, 6 runs (104 atoms): 165 to 645 s each on 16 vCPUs (AMD EPYC, Intel Xeon).", "levels of the glass in our DFT code, once with HSE06 and twice with dielectric-dependent PBE0, 6 runs (104 atoms): 415 to 674 s each on 16 vCPUs (AMD EPYC, Intel Xeon).", "melt and quench of the insulator on the channel with PET-MAD, 10 runs (256 atoms): 584 to 1,584 s each on 16 vCPUs (AMD EPYC, Intel Xeon).", "r²SCAN relaxation of the stack in our DFT code, 10 runs (256 atoms): 396 to 1,062 s each on 16 vCPUs (AMD EPYC, Intel Xeon)."]}